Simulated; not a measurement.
{"formula": "Sr3InP3", "space_group": "Pnma", "property": "Seebeck coefficient against doping and temperature", "of": {"carriers": "holes"}, "method": {"name": "Boltzmann equation at a constant relaxation time, on r²SCAN's bands with spin–orbit coupling and without rVV10", "program": "The DFT code and BoltzTraP2 26.3.1", "known_error": "In our only tests with gaps over 1 eV in r²SCAN, on three oxides and TiCoSb, whose gaps reach 2.2 eV, it fell short of all 14 measured coefficients, typically by a third. Our checks add no k-points between the lines that a note describes, so a value can occasionally be off by several times what they show, above all where many bands cross near an edge, as in a supercell."}, "notes": ["Each mass is that of one parabolic band with as many holes and the same conductivity or Seebeck coefficient. Those are of the holes alone, and count the undoped crystal's own among them.", "The values without an axis are for grains of all orientations side by side.", "While one sign of carrier conducts, the coefficient depends on how the relaxation time changes with energy, and not on its length. The second set of values has scattering in proportion to the density of states, which in doped crystals missed measurements by more, nearly always falling short, and sometimes had the wrong sign.", "Doping only moves the Fermi level in the static crystal's bands, which is crude at 10²¹ per cm³. Phonon drag and polarons are left out, and whether the crystal can be so doped or so heated isn't calculated."], "caution": "Some of these results are doubtful; see the notes after them.", "structure": {"cell": {"a": 12.818, "b": 4.324, "c": 13.825}, "sites": [["Sr", "4c", 0.0737, 0.25, 0.1045], ["Sr", "4c", 0.2742, 0.25, 0.2935], ["Sr", "4c", 0.3562, 0.25, 0.003], ["In", "4c", 0.0526, 0.25, 0.7018], ["P", "4c", 0.0467, 0.25, 0.3564], ["P", "4c", 0.0952, 0.25, 0.885], ["P", "4c", 0.2416, 0.25, 0.6281]], "relaxed_in": "r²SCAN+rVV10", "starting_structure": "a measured one from the Crystallography Open Database"}, "values": {"net_doping_per_cm3": [1e+18, 1e+19, 1e+20, 1e+21], "seebeck_coefficient_microvolt_per_K": {"300 K": [459, 267, 115, 39], "600 K": [584, 388, 208, 96], "900 K": [598, 473, 284, 140]}, "seebeck_coefficient_with_scattering_by_density_of_states_microvolt_per_K": {"300 K": [390, 198, 43, -39], "600 K": [494, 298, 114, -7], "900 K": [433, 368, 178, 32]}, "seebeck_coefficient_by_axis_microvolt_per_K": {"a": {"300 K": [484, 291, 129, 20], "600 K": [589, 392, 204, 59], "900 K": [574, 455, 263, 100]}, "b": {"300 K": [448, 255, 102, 49], "600 K": [578, 382, 205, 111], "900 K": [585, 477, 291, 153]}, "c": {"300 K": [493, 302, 145, null], "600 K": [603, 406, 217, null], "900 K": [655, 472, null, null]}}, "conductivity_over_relaxation_time_1e18_per_ohm_m_s": {"300 K": [0.043, 0.42, 3.3, 13], "600 K": [0.027, 0.27, 2.4, 13], "900 K": [0.019, 0.18, 1.7, 12]}, "conductivity_over_relaxation_time_by_axis_1e18_per_ohm_m_s": {"a": {"300 K": [0.016, 0.15, 1.4, 5.5], "600 K": [0.011, 0.11, 1.0, 4.9], "900 K": [0.0078, 0.073, 0.68, 4.0]}, "b": {"300 K": [0.094, 0.89, 6.3, 26], "600 K": [0.054, 0.53, 4.5, 25], "900 K": [0.039, 0.36, 3.3, 24]}, "c": {"300 K": [0.021, 0.21, 2.1, null], "600 K": [0.017, 0.17, 1.6, null], "900 K": [0.012, 0.12, null, null]}}, "undoped_seebeck_coefficient_microvolt_per_K": {"600 K": -485, "900 K": -434}, "undoped_seebeck_coefficient_with_scattering_by_density_of_states_microvolt_per_K": {"600 K": -672, "900 K": -558}, "undoped_seebeck_coefficient_by_axis_microvolt_per_K": {"a": {"600 K": -547, "900 K": -447}, "b": {"600 K": -567, "900 K": -492}, "c": {"600 K": 319, "900 K": null}}, "undoped_conductivity_over_relaxation_time_1e18_per_ohm_m_s": {"600 K": 0.00015, "900 K": 0.0099}, "undoped_conductivity_over_relaxation_time_by_axis_1e18_per_ohm_m_s": {"a": {"600 K": 6.9e-05, "900 K": 0.0043}, "b": {"600 K": 0.00034, "900 K": 0.023}, "c": {"600 K": 4e-05, "900 K": 0.0023}}, "undoped_carriers_of_each_sign_per_cm3": {"600 K": 1500000000000000.0, "900 K": 1.1e+17}, "fermi_level_below_the_valence_band_top_eV": {"300 K": [-0.07, -0.01, 0.08, 0.23], "600 K": [-0.22, -0.1, 0.03, 0.21], "900 K": [-0.41, -0.23, -0.05, 0.17]}, "conductivity_mass_in_electron_masses": {"300 K": [0.65, 0.67, 0.86, 2.1], "600 K": [1.0, 1.0, 1.2, 2.2], "900 K": [1.5, 1.5, 1.7, 2.4]}, "seebeck_mass_in_electron_masses": {"300 K": [0.77, 0.78, 0.92, 1.3], "600 K": [1.0, 1.0, 1.1, 1.7], "900 K": [1.3, 1.3, 1.4, 1.8]}, "highest_power_factor_over_relaxation_time_1e10_W_per_m_K2_s": {"300 K": 4.4, "600 K": 12, "900 K": 23}, "doping_at_that_power_factor_per_cm3": {"300 K": 9e+19, "600 K": 1e+21, "900 K": 1e+21}, "seebeck_coefficient_at_that_power_factor_microvolt_per_K": {"300 K": 123, "600 K": 96, "900 K": 140}, "with_a_coefficient_of_at_least_100_microvolt_per_K": {"highest_power_factor_over_relaxation_time_1e10_W_per_m_K2_s": {"600 K": null}, "doping_at_that_power_factor_per_cm3": {"600 K": null}, "seebeck_coefficient_at_that_power_factor_microvolt_per_K": {"600 K": null}}, "gap_of_these_bands_eV": 1.09}, "ground_state": {"method": "r²SCAN+rVV10", "program": "dft", "energy_above_hull_meV_per_atom": 0, "magnetic_order": "none"}, "notes_on_the_results": {"notes": ["The undoped crystal's own electrons and holes change the coefficient by 10 μV/K or more up to 10¹⁸ per cm³ at 900 K, and the second set's often at heavier doping and lower temperature too. Those values hang on the gap, and on giving electrons and holes the same relaxation time. r²SCAN usually makes a gap too narrow. HSE06 gives these bands a gap of 1.42 eV.", "The bands have a gap of 1.09 eV, against a gap of 1.09 eV without spin–orbit coupling.", "The sums count the calculated bands' states within 1.2 eV of the band edges, with BoltzTraP2's limit on the Fermi function's argument (fd._FD_XMAX) set to 60. For the second set, our script finds the mean squared velocity at each energy in bins of 0.005 meV, on up to eight randomly shifted k-meshes.", "BoltzTraP2 interpolated the bands from 396 k-points that symmetry leaves distinct, and misses further points near the edges by about 2 meV. The crystal's lattice planes lie up to 13.8 Å apart, so each k-point near a band edge was put on a line of 16 across the zone, at right angles to those planes. As a check, the sums were repeated with lines of half as many, and with a Fourier series that is smoother from one line to the next, each time with other random shifts. That changes the given tables of Seebeck coefficients and conductivities by 5% or less, with a coefficient's size taken as at least 86 μV/K and at most 500. Any that it changes by over 5%, or doesn't give, is null, as is an axis's coefficient wherever its conductivity is. So is any mass or power factor that rests on one, or itself changes by over 10%, or whose best doping isn't settled.", "The undoped values hang on the gap, and the coefficient above all on the assumption that electrons and holes have the same relaxation time. At 600 K they hold only for a perfect crystal, since a real one's defects can outnumber so few carriers. At 300 K so few carriers cross the gap that they aren't given.", "The highest power factor is sought among the dopings of 10¹⁷ to 10²¹ per cm³ that give the coefficient the carriers' own sign, and leave the Fermi level within 0.5 eV of the gap. At 600 and 900 K it is still rising at one of those limits. At 600 K its coefficient is under 100 μV/K in size, so the carriers' own conduction of heat would leave a poor thermoelectric.", "The remaining notes are on the crystal's structure and ground state.", "Learned potentials relaxed some other structures of this formula and put them higher, and DFT didn't calculate them, so one may still be lower.", "At its size, the gap in r²SCAN+rVV10 is typically 20 to 40% too narrow, by our tests, and can be under half the real one."]}, "run_times": {"this_property": ["r²SCAN single point (28 atoms, 12 k-points): 21 s on 4 vCPUs (AMD EPYC).", "r²SCAN single point (28 atoms, 48 k-points): 14 s on 16 vCPUs (AMD EPYC).", "r²SCAN single point with band energies (28 atoms, 12 k-points, bands at 45 k-points): 20 s on 16 vCPUs (AMD EPYC).", "r²SCAN single point with band energies (28 atoms, 12 k-points, bands at 4 k-points): 26 s on 4 vCPUs (AMD EPYC).", "r²SCAN+SOC single point with band energies, 4 runs (28 atoms, 12 k-points): from 40 s (bands at 19 k-points) to 2.4 min (bands at 91 k-points) on 16 vCPUs (AMD EPYC), summing to 5.4 min.", "r²SCAN+SOC single point with band energies, 2 runs (28 atoms, 12 k-points): 2.3 min (bands at 116 k-points) and 5.4 min (bands at 115 k-points) on 16 vCPUs (Intel Xeon).", "BoltzTraP2, band interpolation and Boltzmann transport, 3 runs (28 atoms, 26 bands): from 17 s (396 irreducible k-points) to 21 s (286 irreducible k-points) on 4 vCPUs, summing to 56 s.", "Together these used 3.8 vCPU-hours."]}}